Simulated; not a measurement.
{"formula": "La3Bi5O12", "space_group": "I-43m", "property": "second-order optical susceptibility", "method": {"name": "r²SCAN perturbation theory to third order, for the electrons at low frequency with the ions held", "program": "The DFT code, with our own scripts for the figures over directions", "known_error": "In our tests on 17 crystals with gaps over 1.5 eV in r²SCAN, a main entry was typically 15% from the one measured with infrared light and at worst 3 times it, in NaNO₂, and small entries were far rougher."}, "notes": ["The response has local fields but no excitons, and keeps r²SCAN's own gap, which is about 3.3 eV on its k-mesh, though a mesh can miss the band edges.", "d is half of χ⁽²⁾, in Voigt's notation with x, y and z along a, b and c. Symmetry, and Kleinman's at low frequency, gives the entries that aren't listed, and all change sign in the inverted crystal.", "A powder's d is Kurtz and Perry's root mean square over orientations, which ignores phase matching. The largest d is a size, without its sign.", "A direction in square brackets is a lattice vector's.", "The tests that give the known error had no compound of Bi.", "The values leave out spin–orbit coupling.", "The remaining notes are on the crystal's structure and ground state.", "With spin–orbit coupling a gap in r²SCAN is usually too narrow, so it needn't be nearer the real one than the gap without."], "caution": "The crystal's structure or ground state is in some doubt; see the notes after the results.", "values": {"powder_d_pm_per_V": 3.4, "largest_d_with_pump_and_harmonic_polarised_alike_pm_per_V": 4.64, "light_polarised_for_that_d": "along [111]", "d_pm_per_V": {"d14": 4.02}, "refractive_index": 2.168, "miller_ratio_pm_per_V": 0.067}, "structure": {"cell": {"a": 11.355}, "sites": [["La", "12d", 0.25, 0.5, 0], ["Bi", "8c", 0.2446, 0.2446, 0.2446], ["Bi", "12e", 0.2786, 0, 0], ["O", "24g", 0.1032, 0.1032, 0.3884], ["O", "24g", 0.1359, 0.1359, 0.6621]], "relaxed_in": "r²SCAN", "starting_structure": "a guess, made by putting other elements into another crystal's structure, and relaxing or resizing it with learned potentials"}, "ground_state": {"method": "r²SCAN", "program": "dft", "energy_above_hull_meV_per_atom": 0, "magnetic_order": "none"}, "notes_on_the_results": {"notes": ["Miller's ratio is the powder's d over the cube of the mean linear susceptibility. The run bounds its own numerical error at 0.01 pm/V in an entry of d.", "The remaining notes are on the crystal's structure and ground state.", "The ground state's band edges weren't searched for again with spin–orbit coupling, so its gap with that may be too wide.", "Without spin–orbit coupling, a wide gap in r²SCAN of an oxide of Bi is typically within about 10% of the measured edge of absorption."]}, "run_times": {"this_property": ["r²SCAN DFPT Raman tensors and χ⁽²⁾ with their ground state (40 atoms, 2×2×2 k-mesh, further k-points of its own for the field's response): 2.5 min on 16 vCPUs (Intel Xeon)."]}}